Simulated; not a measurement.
{"film": "amorphous In–Ga–Zn oxide (In:Ga:Zn = 1:1:4)", "defect": "none", "method": "Plane-wave PAW DFT in VASP 6.6.1, with the potentials In_d, Ga_d_GW, Zn, O and H, at 450 eV, in a periodic amorphous cell of about 72 metal atoms, made self-consistent at the one k-point (¼, ¼, ¼). Each run begins with a rough one in PBEsol, which in a charged cell gives a BRMIX warning, as it starts from neutral atoms. Every run is a single point at a structure that r²SCAN relaxed in our DFT code, in a cell that a learned potential had quenched. r²SCAN and LAK are meta-GGAs, and HSE06 is a screened hybrid. A shift is a core electron's binding energy, as XPS sees it, less its element's mean in the perfect cell. An initial-state shift has no hole, and is that of the depth of r²SCAN's 1s level, for the metals too. A shift with the hole comes from the cost in total energy of taking an electron from one atom's O 1s, In 3d, Ga 2p or Zn 2p shell and out of the cell, while the valence electrons relax, without spin, and the atoms and the other core electrons are held. That cost less the 1s level's depth is set against its mean over eight O, or two atoms of that metal, drawn at random from the perfect cell, and the difference is added to the initial-state shift. So a cell's drawn atoms of one element have the same mean shift in every method, and the methods' agreement on the metals is partly by construction. The crystals were relaxed in r²SCAN in VASP, and then run likewise. In, Ga and Zn count as bonded to O within 2.65, 2.35 and 2.5 Å, and to H within 2.45, 2.2 and 2.25, and H to O within 1.3.", "film's_making": "The film is modelled by 6 cubic, periodic and stoichiometric cells of 156 atoms, with no surface and no hydrogen of their own. A learned potential cooled each from a melt, at 10 K/ps from 1,900 to 700 K, at no pressure. 2 more of this film's cells were dropped for beginning to crystallise. r²SCAN relaxed the cells to zero pressure, though a cube keeps a shear stress of about 1 GPa, and aged them: it put a vacancy (neutral, and +2) or a proton at each O, or a hydride beside each metal atom, relaxed, undid that and relaxed again, and kept any form that was over 0.04 eV lower with no O–O or metal–metal bond. A wider search can still find lower ones. A sputtered or ALD film isn't made so, and its structure may differ.", "known_errors": "An initial-state shift can have the wrong sign beside a defect: in our first 450 or so defects, r²SCAN's hole added 0.4 to 1.0 eV at a hydroxyl, and took 0.3 to 1.0 eV from a metal with trapped electrons, 0.2 ± 0.1 from a hydride's metal and 0.1 ± 0.2 from an O beside a vacancy. Beside a charged defect that was alone, with no free carriers, the shifts would be roughly 0.2 eV higher for each positive charge and lower for each negative one, which can be 100% of them, and that isn't added. The few drawn atoms leave the zero of the shifts with a hole unsure by about 0.04 eV, or 8% of a shift of 0.5 eV. In five defects' cells, a cutoff of 600 eV or four k-points moved r²SCAN's shifts by at most 0.01 eV, or 2% of their mean size. Between gases, such shifts were within about 5% of those of PySCF with all electrons, though each metal had only two or three gases. No larger cell was tried, and no second code has repeated a film.", "lab_check": "Against hydroxyls' measured O 1s shifts in eight crystalline hydroxides and oxyhydroxides, r²SCAN's were 14% (0.16 eV) off on average, mostly too small, which passes our bar of 25%. LAK's and HSE06's were 12% off. In amorphous InGaZnO₄, ZnGa₂O₄ and ZnAl₂O₄, seven separations of O 1s from a metal's line, less the same in that metal's own oxide, were 92% (0.23 eV) off in r²SCAN, which misses that bar, though the sources themselves scatter by 0.1 to 0.3 eV. The shifts of metal–metal bonds in GaSe and InSe had the right sign and were 33% too small, but are too few for a test. No shift at a vacancy or a hydride was checked.", "series": "XPS shifts: perfect cells of amorphous In–Ga–Zn oxide (In:Ga:Zn = 1:1:4)", "cell": {"name": "cell 3", "atoms": "In12 Ga12 Zn48 O84", "side_Å": 12.46, "film's_density_g/cm³": 5.7}, "atoms": [{"line": "In 3d of atom 3", "neighbours": "O at 2.12, 2.13, 2.14, 2.22 and 2.37 Å; nearest metal Zn at 3.27 Å", "initial-state_shift_in_r²SCAN_eV": 0.35, "shift_with_the_hole_eV": {"r²SCAN": 0.29, "LAK": 0.31, "HSE06": 0.3}}, {"line": "In 3d of atom 10", "neighbours": "O at 2.04, 2.14, 2.15, 2.18 and 2.19 Å; nearest metal Zn at 3.13 Å", "initial-state_shift_in_r²SCAN_eV": -0.28, "shift_with_the_hole_eV": {"r²SCAN": -0.22, "LAK": -0.24, "HSE06": -0.23}}, {"line": "Ga 2p of atom 15", "neighbours": "O at 1.82, 1.85, 1.91 and 1.92 Å; nearest metal Zn at 2.96 Å", "initial-state_shift_in_r²SCAN_eV": 0.17, "shift_with_the_hole_eV": {"r²SCAN": 0.15, "LAK": 0.15, "HSE06": 0.15}}, {"line": "Ga 2p of atom 18", "neighbours": "O at 1.83, 1.85, 1.86 and 1.87 Å; nearest metal Ga at 2.99 Å", "initial-state_shift_in_r²SCAN_eV": -0.06, "shift_with_the_hole_eV": {"r²SCAN": -0.04, "LAK": -0.04, "HSE06": -0.04}}, {"line": "Zn 2p of atom 29", "neighbours": "O at 1.96, 1.96, 1.97 and 2.03 Å; nearest metal Zn at 2.87 Å", "initial-state_shift_in_r²SCAN_eV": -0.05, "shift_with_the_hole_eV": {"r²SCAN": -0.03, "LAK": -0.03, "HSE06": -0.04}}, {"line": "Zn 2p of atom 59", "neighbours": "O at 1.94, 1.95, 1.98 and 1.99 Å; nearest metal Zn at 2.81 Å", "initial-state_shift_in_r²SCAN_eV": -0.04, "shift_with_the_hole_eV": {"r²SCAN": -0.06, "LAK": -0.07, "HSE06": -0.05}}, {"line": "O 1s of atom 78", "neighbours_(and_how_many_O_each_metal_has)": "Ga at 1.89 Å (4 O), Zn at 2.03 Å (4 O), Ga at 2.15 Å (5 O), In at 2.17 Å (5 O)", "initial-state_shift_in_r²SCAN_eV": 0.27, "shift_with_the_hole_eV": {"r²SCAN": 0.18, "LAK": 0.18, "HSE06": 0.21}}, {"line": "O 1s of atom 89", "neighbours_(and_how_many_O_each_metal_has)": "Zn at 1.87 Å (4 O), Zn at 1.94 Å (5 O), Zn at 2.03 Å (6 O), Ga at 2.04 Å (5 O)", "initial-state_shift_in_r²SCAN_eV": -0.38, "shift_with_the_hole_eV": {"r²SCAN": -0.37, "LAK": -0.41, "HSE06": -0.42}}, {"line": "O 1s of atom 115", "neighbours_(and_how_many_O_each_metal_has)": "Ga at 1.86 Å (4 O), Ga at 1.91 Å (4 O), Zn at 2.06 Å (4 O)", "initial-state_shift_in_r²SCAN_eV": 0.19, "shift_with_the_hole_eV": {"r²SCAN": 0.23, "LAK": 0.25, "HSE06": 0.24}}, {"line": "O 1s of atom 117", "neighbours_(and_how_many_O_each_metal_has)": "Ga at 1.83 Å (4 O), Zn at 1.98 Å (4 O), In at 2.14 Å (5 O)", "initial-state_shift_in_r²SCAN_eV": -0.21, "shift_with_the_hole_eV": {"r²SCAN": -0.21, "LAK": -0.19, "HSE06": -0.23}}, {"line": "O 1s of atom 125", "neighbours_(and_how_many_O_each_metal_has)": "Ga at 1.82 Å (4 O), Zn at 1.98 Å (4 O), Zn at 2.04 Å (4 O), Zn at 2.13 Å (5 O)", "initial-state_shift_in_r²SCAN_eV": 0.2, "shift_with_the_hole_eV": {"r²SCAN": 0.2, "LAK": 0.18, "HSE06": 0.21}}, {"line": "O 1s of atom 129", "neighbours_(and_how_many_O_each_metal_has)": "Ga at 1.86 Å (4 O), Ga at 1.87 Å (4 O), Zn at 1.89 Å (4 O)", "initial-state_shift_in_r²SCAN_eV": 0.53, "shift_with_the_hole_eV": {"r²SCAN": 0.78, "LAK": 0.8, "HSE06": 0.81}}, {"line": "O 1s of atom 140", "neighbours_(and_how_many_O_each_metal_has)": "Zn at 1.97 Å (4 O), Zn at 1.99 Å (4 O), Zn at 2.01 Å (4 O), Zn at 2.03 Å (4 O)", "initial-state_shift_in_r²SCAN_eV": -0.35, "shift_with_the_hole_eV": {"r²SCAN": -0.48, "LAK": -0.5, "HSE06": -0.52}}, {"line": "O 1s of atom 143", "neighbours_(and_how_many_O_each_metal_has)": "Ga at 1.87 Å (4 O), Zn at 2.04 Å (4 O), In at 2.18 Å (5 O), Zn at 2.23 Å (5 O)", "initial-state_shift_in_r²SCAN_eV": 0.18, "shift_with_the_hole_eV": {"r²SCAN": 0.09, "LAK": 0.09, "HSE06": 0.1}}], "initial-state_shifts_of_all_its_atoms_in_r²SCAN_eV": {"In": {"atoms": 12, "standard_deviation": 0.27, "least": -0.59, "most": 0.4, "mean_by_neighbours,_where_three_or_more_have_them": {"the 8 with 5 O": 0.09, "the 4 with 6 O": -0.18}}, "Ga": {"atoms": 12, "standard_deviation": 0.14, "least": -0.33, "most": 0.28, "mean_by_neighbours,_where_three_or_more_have_them": {"the 10 with 4 O": 0.04}}, "Zn": {"atoms": 48, "standard_deviation": 0.26, "least": -0.53, "most": 0.52, "mean_by_neighbours,_where_three_or_more_have_them": {"the 40 with 4 O": 0.03, "the 7 with 5 O": -0.15}}, "O": {"atoms": 84, "standard_deviation": 0.32, "least": -0.62, "most": 0.78, "mean_by_neighbours,_where_three_or_more_have_them": {"the 4 with Ga2Zn": 0.27, "the 6 with GaZn2": -0.25, "the 9 with GaZn3": -0.08, "the 5 with In2GaZn": 0.19, "the 7 with In2Zn2": 0.12, "the 8 with InGaZn": -0.15, "the 7 with InGaZn2": 0.26, "the 18 with InZn3": -0.01, "the 14 with Zn4": -0.06}}}, "mean_binding_energy_of_O_1s_less_a_metal_line's,_less_the_same_in_its_crystalline_oxide_eV": {"In 3d, against In₂O₃": {"r²SCAN": 0.19, "LAK": 0.16, "HSE06": 0.13}, "Ga 2p, against β-Ga₂O₃": {"r²SCAN": -0.17, "LAK": -0.17, "HSE06": -0.18}, "Zn 2p, against ZnO": {"r²SCAN": -0.15, "LAK": -0.13, "HSE06": -0.12}}, "mean_seconds_for_one_hole_on_16_vCPUs,_with_the_last_two_starting_from_r²SCAN's_orbitals": {"the start in PBEsol": 242, "r²SCAN": 386, "LAK": 438, "HSE06": 2582}, "run_times": ["r²SCAN ground state, with core levels and field gradients, in VASP (156 atoms): 456 s on 16 vCPUs (AMD EPYC).", "single points with a core hole in r²SCAN, then LAK, then HSE06, in VASP, 14 runs (156 atoms): 2,939 to 4,812 s each on 16 vCPUs (AMD EPYC, Intel Xeon).", "LAK ground state, with core levels and field gradients, in VASP (156 atoms): 704 s on 16 vCPUs (AMD EPYC).", "HSE06 ground state, with core levels and field gradients, in VASP (156 atoms): 2,157 s on 16 vCPUs (Intel Xeon)."]}